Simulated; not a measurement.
{"material": "Mo2OsB2", "space_group": "Pnnm (58)", "method": "Plane-wave PAW DFT in our DFT code, on a perfect, fully ordered crystal, which may really be disordered, or stable only at another pressure or temperature. The main method, r²SCAN, relaxed it at 0 K within its space group, and searched its primitive cell for a lower electronic or magnetic state. Its Fermi surface is in r²SCAN, PBEsol, LAK (the meta-GGA of Lebeda, Aschebrock and Kümmel), HSE06 and r²SCAN with spin–orbit coupling, all from that structure and any moments, with no further search. Spin–orbit coupling is left out unless it's named. The interpolated bands were cut into sheets at a row of energies, for a thermal mean at 295 K, and Chambers's formula was summed over the electrons' semiclassical orbits on them, without magnetic breakdown. Except in any section on phonons, the scattering isn't calculated. Every state is assumed to have either the same mean free path λ or the same relaxation time, whose size then cancels from the weak-field Hall coefficient. In r²SCAN, PBEsol, LAK, HSE06 and r²SCAN with spin–orbit coupling the sheets are the program's coarser ones, since the run with the usual ones failed. The Hall tensors for assumed scattering in r²SCAN, PBEsol, LAK, HSE06 and r²SCAN with spin–orbit coupling, at 295 K, and any bands' parts of them, come instead from further runs, in which our own code summed the weak-field limit of Chambers's formula over the sheets' triangles, with no orbits. Those sheets were cut at the usual accuracy, though in LAK and HSE06 without the program's optional refinement.", "definitions": "The Hall tensor R is that of E = (R B) × J, and is negative for electrons. Its mean is a third of its trace. The Hall density is 1/|eR|, from that mean, and counts the carriers only for a single round pocket. ρλ is the resistivity times an equal path, and its mean is that of the mean conductivity. The Hall mobility is the size of the mean R over the mean resistivity, so in an anisotropic metal it mixes directions. It's left out where the anisotropy is extreme, or puts it above the mobility for every choice of axes. The ballistic conductance is per area of the named plane. x lies along a, y in the plane of a and b, and z at right angles to both.", "tests": "Our tests, as shares of a Hall tensor's largest component (or of 0.5e-10 m³/C, if that is more), for assumed scattering: in the main method, finer meshes and sheets moved about 4,000 metals' tensors at 0 K by a median 0.3%, about one in 100 by over 10%, and the worst by 56%. Our own sum over the triangles stands in for the orbits where the usual sheets failed, where ρλ differs over tenfold between directions, or where the tensors at 0 and 295 K lie very far apart. In PBEsol, VASP with BoltzTraP2 repeated 131 cells of up to 8 atoms within a median 2.5% for equal paths and 5% for equal times, though a tenth were over about 20% off, and the worst 73%. The finer settings moved the mean transverse magnetoresistance at 100 T nm by a median 0.3% of itself and up to 20%, where it's over 0.001%. HSE06's k-mesh is twice as coarse as the others', and neither it nor the phonons' meshes were tested.", "lab_check": "Our Hall coefficients missed their lab check, which was fixed beforehand for equal paths. In 15 nonmagnetic compounds at room temperature, two of them silicides and none an aluminide, the main method's differed from the measured ones by a median 59%, with one sign wrong, and 5 of 14 elements' signs were wrong too. For equal times the compounds' differed by 57%, with no sign wrong. With the phonons' own scattering they differed by 39%, with no sign wrong, in the 14 that gave a value. Most of the measurements are of films or were read off figures, and three doubtful ones were left out. Other studies of three of our worst misses, which we looked for only afterwards, differ from those used by up to tenfold and lie nearer to ours, so these figures may overstate our errors up to twofold.", "series": ["Crystals in Pnnm with 4+4 B, 4+4 Mo and 4 X in the primitive cell: Hall coefficients"], "doubts": ["Some of these results are doubtful; see the notes after them."], "with_the_phonons'_scattering": "Its phonons weren't calculated, so its stability is unchecked too.", "Hall_coefficient_at_295_K_for_assumed_scattering_1e-10_m3_C": {"r²SCAN": {"equal_mean_free_paths": {"field along a": -2.19, "field along b": -0.12, "field along c": -0.11, "mean": -0.808}, "equal_relaxation_times": {"field along a": -2.01, "field along b": -0.681, "field along c": 1.46, "mean": -0.408}}, "PBEsol": {"equal_mean_free_paths": {"field along a": -1.41, "field along b": 0.444, "field along c": -0.597, "mean": -0.522}, "equal_relaxation_times": {"field along a": -1.66, "field along b": -0.525, "field along c": 1.54, "mean": -0.217}}, "LAK": {"equal_mean_free_paths": {"field along a": -2.38, "field along b": -0.647, "field along c": 0.344, "mean": -0.895}, "equal_relaxation_times": {"field along a": -1.82, "field along b": -0.787, "field along c": 1.48, "mean": -0.375}}, "HSE06": {"equal_mean_free_paths": {"field along a": -2.78, "field along b": -0.357, "field along c": -0.319, "mean": -1.15}, "equal_relaxation_times": {"field along a": -2.12, "field along b": -0.701, "field along c": 0.255, "mean": -0.856}}, "r²SCAN with spin–orbit coupling": {"equal_mean_free_paths": {"field along a": -1.3, "field along b": 0.884, "field along c": -0.622, "mean": -0.347}, "equal_relaxation_times": {"field along a": -1.63, "field along b": -0.548, "field along c": 2.21, "mean": 0.012}}}, "its_mean_for_equal_paths": {"sign": "All 5 methods with a value have it negative, though they share that assumption.", "range_across_methods_1e-10_m3_C": 0.803, "as_percent_of_their_mean_size": 110.0}, "from_that_mean": {"r²SCAN": {"sign": "as of electrons", "Hall_density_1e22_per_cm3": 7.72, "Hall_density_per_atom": 0.857, "Hall_mobility_for_each_nm_of_path_cm2_V_s": 0.65}, "PBEsol": {"sign": "as of electrons", "Hall_density_1e22_per_cm3": 12.0, "Hall_density_per_atom": 1.33, "Hall_mobility_for_each_nm_of_path_cm2_V_s": 0.415}, "LAK": {"sign": "as of electrons", "Hall_density_1e22_per_cm3": 6.97, "Hall_density_per_atom": 0.773, "Hall_mobility_for_each_nm_of_path_cm2_V_s": 0.74}, "HSE06": {"sign": "as of electrons", "Hall_density_1e22_per_cm3": 5.42, "Hall_density_per_atom": 0.602, "Hall_mobility_for_each_nm_of_path_cm2_V_s": 0.919}, "r²SCAN with spin–orbit coupling": {"sign": "as of electrons", "Hall_density_1e22_per_cm3": 18.0, "Hall_density_per_atom": 2.0, "Hall_mobility_for_each_nm_of_path_cm2_V_s": 0.244}}, "by_band_in_r²SCAN_for_equal_paths": {"about": "The bands near the Fermi level, upwards in energy, but for those with next to no part. Two that a screw axis sticks together on a face of the zone count as one.", "bands": [{"percent_of_the_conductivity": 19.4, "part_of_the_mean_Hall_coefficient_1e-10_m3_C": 0.659}, {"percent_of_the_conductivity": 23.5, "part_of_the_mean_Hall_coefficient_1e-10_m3_C": 0.082}, {"percent_of_the_conductivity": 37.0, "part_of_the_mean_Hall_coefficient_1e-10_m3_C": 1.14}, {"percent_of_the_conductivity": 20.2, "part_of_the_mean_Hall_coefficient_1e-10_m3_C": -2.68}, {"percent_of_the_conductivity": 0.0, "part_of_the_mean_Hall_coefficient_1e-10_m3_C": -0.007}]}, "magnetoresistance": {"about": "The rise of the resistivity in a field, in % and to no finer than 0.001, for equal paths. It depends only on the field times the path. A mean is over fields and currents along x, y and z. These values have no lab check.", "transverse_mean": {"r²SCAN": {"100 T nm": 3.9, "1000 T nm": 71.0}, "PBEsol": {"100 T nm": 3.7, "1000 T nm": 69.0}, "LAK": {"100 T nm": 3.9, "1000 T nm": 71.0}, "HSE06": {"100 T nm": 3.8, "1000 T nm": 69.0}, "r²SCAN with spin–orbit coupling": {"100 T nm": 4.0, "1000 T nm": 88.0}}, "longitudinal_mean": {"r²SCAN": {"100 T nm": 2.2, "1000 T nm": 30.0}, "PBEsol": {"100 T nm": 2.0, "1000 T nm": 28.0}, "LAK": {"100 T nm": 2.3, "1000 T nm": 30.0}, "HSE06": {"100 T nm": 2.2, "1000 T nm": 30.0}, "r²SCAN with spin–orbit coupling": {"100 T nm": 1.5, "1000 T nm": 23.0}}, "in_r²SCAN_at_100_T_nm": {"field along x": {"current along x": 3.1, "current along y": 8.2, "current along z": 2.4}, "field along y": {"current along x": 4.5, "current along y": 2.7, "current along z": 2.3}, "field along z": {"current along x": 2.6, "current along y": 3.6, "current along z": 0.71}}}, "Fermi_surface": {"r²SCAN": {"rho_lambda_1e-16_ohm_m2": {"along a": 17.6, "along b": 12.5, "along c": 9.55, "mean": 12.4}, "mean_speed_1e5_m_s": 3.64, "ballistic_conductance_1e15_S_m2": {"(001)": 0.726, "(100)": 0.492, "(010)": 0.6, "(110)": 0.539, "(101)": 0.687, "(011)": 0.712, "(111)": 0.679}}, "PBEsol": {"rho_lambda_1e-16_ohm_m2": {"along a": 18.1, "along b": 12.6, "along c": 9.64, "mean": 12.6}, "mean_speed_1e5_m_s": 3.5, "ballistic_conductance_1e15_S_m2": {"(001)": 0.715, "(100)": 0.478, "(010)": 0.593, "(110)": 0.533, "(101)": 0.677, "(011)": 0.703, "(111)": 0.671}}, "LAK": {"rho_lambda_1e-16_ohm_m2": {"along a": 16.7, "along b": 12.2, "along c": 9.46, "mean": 12.1}, "mean_speed_1e5_m_s": 3.74, "ballistic_conductance_1e15_S_m2": {"(001)": 0.74, "(100)": 0.514, "(010)": 0.618, "(110)": 0.557, "(101)": 0.7, "(011)": 0.726, "(111)": 0.692}}, "HSE06": {"rho_lambda_1e-16_ohm_m2": {"along a": 17.6, "along b": 12.9, "along c": 9.49, "mean": 12.5}, "mean_speed_1e5_m_s": 4.3, "ballistic_conductance_1e15_S_m2": {"(001)": 0.73, "(100)": 0.492, "(010)": 0.588, "(110)": 0.529, "(101)": 0.687, "(011)": 0.714, "(111)": 0.679}}, "r²SCAN with spin–orbit coupling": {"rho_lambda_1e-16_ohm_m2": {"along a": 21.5, "along b": 15.8, "along c": 9.89, "mean": 14.2}, "mean_speed_1e5_m_s": 3.2, "ballistic_conductance_1e15_S_m2": {"(001)": 0.671, "(100)": 0.405, "(010)": 0.489, "(110)": 0.449, "(101)": 0.633, "(011)": 0.656, "(111)": 0.623}}}, "at_0_K": {"Hall_coefficient_1e-10_m3_C": {"r²SCAN": {"equal_mean_free_paths": {"field along a": -2.87, "field along b": -0.02, "field along c": -1.07, "mean": -1.32}, "equal_relaxation_times": {"field along a": -2.13, "field along b": -0.919, "field along c": 1.35, "mean": -0.568}}}, "largest_change_of_a_component_with_finer_meshes_and_sheets_in_r²SCAN": {"equal_mean_free_paths": {"1e-10_m3_C": 0.006, "percent_of_the_largest_component": 0.2}, "equal_relaxation_times": {"1e-10_m3_C": 0.001, "percent_of_the_largest_component": 0.0}}}, "copper_calculated_likewise": {"Hall_coefficient_at_295_K_1e-10_m3_C": {"with_the_phonons'_scattering": {"r²SCAN": -0.399, "PBEsol": -0.389, "RPBE": -0.477}, "equal_mean_free_paths": {"r²SCAN": -0.357, "PBEsol": -0.358, "LAK": -0.35, "HSE06": -0.375}, "equal_relaxation_times": {"r²SCAN": -0.452, "PBEsol": -0.453, "LAK": -0.444, "HSE06": -0.472}}, "transverse_magnetoresistance_at_100_T_nm_percent": {"r²SCAN": 0.027, "PBEsol": 0.027, "LAK": 0.027, "HSE06": 0.028}}, "structure_in_r²SCAN": {"conventional_cell": {"lengths_A": [7.538, 9.6043, 3.0648], "angles_deg": [90.0, 90.0, 90.0]}, "primitive_vectors_A": [[7.538, 0.0, 0.0], [0.0, 9.6043, 0.0], [0.0, 0.0, 3.0648]], "fractional_sites": [["Mo", 0.0759, 0.1391, 0.0], ["Mo", 0.9241, 0.8609, 0.0], ["Mo", 0.4241, 0.6391, 0.5], ["Mo", 0.5759, 0.3609, 0.5], ["Mo", 0.3075, 0.8688, 0.0], ["Mo", 0.6925, 0.1312, 0.0], ["Mo", 0.1925, 0.3688, 0.5], ["Mo", 0.8075, 0.6312, 0.5], ["Os", 0.1185, 0.6065, 0.0], ["Os", 0.8815, 0.3935, 0.0], ["Os", 0.3815, 0.1065, 0.5], ["Os", 0.6185, 0.8935, 0.5], ["B", 0.3781, 0.2665, 0.0], ["B", 0.6219, 0.7335, 0.0], ["B", 0.1219, 0.7665, 0.5], ["B", 0.8781, 0.2335, 0.5], ["B", 0.3855, 0.4602, 0.0], ["B", 0.6145, 0.5398, 0.0], ["B", 0.1145, 0.9602, 0.5], ["B", 0.8855, 0.0398, 0.5]]}, "notes_on_the_results": {"doubts": ["In HSE06 the program warned of a possible lower state, with a gap or unpaired spins, though true metals can get that warning too. None was searched for.", "For a field along at least one axis, the Hall coefficient's sign depends on the scattering.", "In r²SCAN its bands' parts of the mean Hall coefficient for equal paths nearly cancel, so unequal scattering could change even its sign."]}, "run_times": ["r²SCAN relaxation of the crystal, with a search for lower electronic states, in our DFT code (20 atoms): 250 s on 32 vCPUs (AMD EPYC).", "r²SCAN Fermi sheets at 295 K, with their orbits in a magnetic field, in our DFT code, in which at least one calculation stopped for want of memory: 432 s on 16 vCPUs (Intel Xeon).", "r²SCAN Fermi sheets at 295 K, with their orbits in a magnetic field, in our DFT code (20 atoms): 137 s on 16 vCPUs (Intel Xeon).", "r²SCAN Fermi sheets at 0 K, with their orbits in a magnetic field, in our DFT code, 2 runs (20 atoms): 99 to 182 s each on 16 vCPUs (AMD EPYC 9755, Intel Xeon).", "PBEsol Fermi sheets at 295 K, with their orbits in a magnetic field, in our DFT code, in which at least one calculation stopped for want of memory: 322 s on 16 vCPUs (AMD EPYC 9755).", "PBEsol Fermi sheets at 295 K, with their orbits in a magnetic field, in our DFT code (20 atoms): 111 s on 16 vCPUs (Intel Xeon).", "LAK Fermi sheets at 295 K, with their orbits in a magnetic field, in our DFT code, in which at least one calculation stopped for want of memory: 472 s on 16 vCPUs (Intel Xeon).", "LAK Fermi sheets at 295 K, with their orbits in a magnetic field, in our DFT code (20 atoms): 151 s on 16 vCPUs (Intel Xeon).", "HSE06 Fermi sheets at 295 K, with their orbits in a magnetic field, in our DFT code, in which at least one calculation stopped for want of memory: 408 s on 16 vCPUs (AMD EPYC 9755).", "HSE06 Fermi sheets at 295 K, with their orbits in a magnetic field, in our DFT code (20 atoms): 216 s on 16 vCPUs (Intel Xeon).", "r²SCAN with spin–orbit coupling Fermi sheets at 295 K, with their orbits in a magnetic field, in our DFT code, in which at least one calculation stopped for want of memory: 715 s on 16 vCPUs (AMD EPYC).", "r²SCAN with spin–orbit coupling Fermi sheets at 295 K, with their orbits in a magnetic field, in our DFT code (20 atoms): 276 s on 16 vCPUs (Intel Xeon).", "r²SCAN Fermi sheets at 295 K, for the sum over their triangles, in our DFT code (20 atoms): 816 s on 16 vCPUs (Intel Xeon).", "PBEsol Fermi sheets at 295 K, for the sum over their triangles, in our DFT code, 2 runs (20 atoms): 91 to 474 s each on 16 vCPUs (AMD EPYC).", "LAK Fermi sheets at 295 K, for the sum over their triangles, in our DFT code (20 atoms): 74 s on 16 vCPUs (AMD EPYC).", "HSE06 Fermi sheets at 295 K, for the sum over their triangles, in our DFT code (20 atoms): 133 s on 16 vCPUs (AMD EPYC).", "r²SCAN with spin–orbit coupling Fermi sheets at 295 K, for the sum over their triangles, in our DFT code, in which at least one calculation stopped for want of memory, 2 runs: 226 to 379 s each on 16 vCPUs (AMD EPYC, Intel Xeon).", "r²SCAN with spin–orbit coupling Fermi sheets at 295 K, for the sum over their triangles, in our DFT code, 2 runs (20 atoms): 142 to 1,265 s each on 32 vCPUs (AMD EPYC)."]}